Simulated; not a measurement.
{"formula": "LaCrSnO6", "space_group": "P-31c", "property": "effective masses", "method": {"name": "r²SCAN+U without spin–orbit coupling or phonons, as the bare bands' conductivity masses, averaged over each edge's carriers at 300 K", "program": "The DFT code and BoltzTraP2 26.3.1"}, "notes": ["A carrier's mass is the harmonic mean over directions.", "The distance to the next band is the least at one k-point, among the states within 0.1 eV of the edge.", "A density-of-states mass is that of one band with both spins which would hold as many carriers.", "The moments are held in their order, which a real crystal may have lost at 300 K. Another order, even of nearly the same energy, can halve or double a heavy mass.", "These masses can depend strongly on the U, and with the same U two codes differed by a quarter in one of our tests. Real carriers in such a crystal may hop as small polarons, which are left out.", "Coordinates of k are in the reciprocal axes of the conventional cell.", "The remaining notes are on the crystal's structure and ground state.", "r²SCAN+U can choose the wrong magnetic order, or give one to a crystal that really has none."], "caution": "Some of these results are doubtful; see the notes after them.", "structure": {"cell": {"a": 5.202, "c": 10.238}, "sites": [["La", "2b", 0, 0, 0], ["Cr", "2c", "1/3", "2/3", 0.25], ["Sn", "2d", "2/3", "1/3", 0.25], ["O", "12i", 0.0251, 0.3908, 0.1441]], "relaxed_in": "r²SCAN+U (U = 1 eV on Cr)", "starting_structure": "a calculated one from the Open Quantum Materials Database"}, "values": {"electron_mass_mₑ": 4.1, "electron_masses_by_direction_mₑ": {"in the ab plane": 4.2, "along c": 3.8}, "electron_density_of_states_mass_mₑ": 5.1, "effective_density_of_conduction_states_at_300_K_per_cm3": 2.9e+20, "conduction_bottom_at": "Γ", "distance_to_the_next_conduction_band_of_its_spin_eV": 0.0, "distance_to_the_conduction_bottom_of_the_other_spin_eV": 1.06, "hole_mass_mₑ": 6.1, "hole_masses_by_direction_mₑ": {"in the ab plane": 6.2, "along c": 5.9}, "hole_density_of_states_mass_mₑ": 7.1, "effective_density_of_valence_states_at_300_K_per_cm3": 4.7e+20, "valence_top_at": "near k = (0.3, 0.3, 0.22)", "distance_to_the_next_valence_band_of_its_spin_eV": 0.0, "distance_to_the_valence_top_of_the_other_spin_eV": 0.61}, "ground_state": {"method": "r²SCAN+U", "program": "dft", "energy_above_hull_meV_per_atom": 171, "magnetic_order": "ferromagnetic"}, "notes_on_the_results": {"notes": ["Two bands of one spin meet at the conduction bottom, to within 5 meV.", "HSE06 puts the conduction bottom at M, so the electrons' masses may differ from these.", "The gap of these bands, 0.56 eV, is well under HSE06's, 2.05, but HSE06 can overstate the gaps of such compounds, so either may be the nearer.", "The real crystal may be a metal, without these band edges.", "The remaining notes are on the crystal's structure and ground state.", "In our tests on oxides of tetravalent or pentavalent Cr, so narrow a gap in r²SCAN with a U was typically a quarter of HSE06's. So it may be several times too narrow, though the only one that we could set against measurement was too wide."], "on_the_method": {"known_error": "We have no test on magnets or on bands as narrow as its electrons' and holes', whose masses depend strongly on the functional and the U, and whose real carriers often hop as small polarons."}}, "run_times": {"this_property": ["r²SCAN+U single point with band energies, 6 runs (18 atoms, 196 k-points, spin-polarised): from 13 s (bands at 1 k-point) to 44 s (bands at 320 k-points) on 16 vCPUs (AMD EPYC), summing to 2.6 min.", "BoltzTraP2, band interpolation and Boltzmann transport (18 atoms, 6 bands, 319 irreducible k-points): 5 s on 4 vCPUs (AMD EPYC).", "Together these used 43 vCPU-minutes."]}}